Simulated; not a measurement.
{"formula": "PdTe", "space_group": "P6_3/mmc", "property": "relaxed structure and formation energy", "method": {"name": "r²SCAN", "program": "dft", "known_error": "On compounds other than oxides and halides in our tests, it missed measured formation enthalpies by 0.06 eV per atom and volumes by 1.6% on average. Its competing phases and elements may have used any of our builds. Put on one zero, their energies agreed within 0.13 meV per atom in nine of ten, but about one magnetic run in fifty ended in another state."}, "notes": ["A learned potential took the relaxation's first steps, and DFT finished it. No distortion of lower symmetry was looked for, except any that an order of spins or orbitals brings, so the crystal may be unstable against one.", "The values with spin–orbit coupling rest on a further run, with no atom moved. All the others leave it out.", "The hull is built from a list of measured and predicted phases of these elements, in the same method. Most of those were relaxed by a learned potential and then loosely by DFT, which in a few left the potential's cell as it was.", "In our tests the cohesive energies of 22 transition metals missed by 0.4 eV per atom on average, and a compound carries its elements' errors in proportion.", "The states at the Fermi level are averaged over about 0.1 eV.", "The formation energy is relative to fcc Pd (ferromagnetic in r²SCAN, unlike the real metal; the moments lower that metal by about 10 meV per Pd atom) and trigonal Te."], "structure": {"cell": {"a": 4.183, "c": 5.739}, "sites": [["Pd", "2a", 0, 0, 0], ["Te", "2c", "1/3", "2/3", 0.25]], "relaxed_in": "r²SCAN", "before_relaxation": {"source": "a measured one from the Crystallography Open Database", "space_group": "P6_3/mmc", "cell": {"a": 4.152, "c": 5.672}, "sites": [["Pd", "2a", 0, 0, 0], ["Te", "2c", "1/3", "2/3", 0.25]]}}, "values": {"formation_energy_eV_per_atom": -0.351, "energy_above_hull_meV_per_atom": 23, "cohesive_energy_eV_per_atom": 3.54, "band_gap_eV": 0.0, "states_at_fermi_level_per_eV_per_atom": 0.53, "unenhanced_sommerfeld_coefficient_mJ_per_K2_per_mol_of_atoms": 1.24, "density_g_per_cm3": 8.94, "volume_Å3_per_atom": 21.73, "magnetic_order": "none", "formation_energy_with_spin_orbit_eV_per_atom": -0.341, "band_gap_with_spin_orbit_eV": 0.0, "states_at_fermi_level_with_spin_orbit_per_eV_per_atom": 0.55, "dimensions_of_bonding": 3, "is_polar": false, "nearest_neighbours_Å": {"Pd–Te": 2.81}, "neighbours": {"Pd": "6 Te at 2.81 Å and 2 Pd at 2.87 Å [PdTe₆ octahedron, angles 84 to 96°]", "Te": "6 Pd at 2.81 Å"}, "lowest_mixture_of_other_formulas": [{"formula": "Pd3Te2", "space_group": "R32", "share_of_atoms": 0.625, "formation_energy_eV_per_atom": -0.398, "structure_is_from": "OQMD"}, {"formula": "PdTe2", "space_group": "P-3m1", "share_of_atoms": 0.375, "formation_energy_eV_per_atom": -0.334, "structure_is_from": "the Materials Project"}], "energy_above_that_mixture_meV_per_atom": 23}, "measured": ["Measured at an unlisted temperature: a = 4.152 Å and c = 5.672 Å (Acta Chemica Scandinavica 10, 1620, 1956; COD 1538227). The relaxed volume is 2.7% larger.", "The measured electron–phonon coupling is about 0.7, by McMillan's formula, from the critical temperature, on a polycrystal (Yadav et al., arXiv:2408.00216, 2024).", "The measured superconducting critical temperature is about 4.25 K, by specific heat, on a single crystal (Chapai et al., Scientific Reports, 2023).", "The measured Sommerfeld coefficient is 6.3 mJ/K² per mole of formula units, below 10 K, from the heat capacity, on a polycrystal (Yadav et al., arXiv:2408.00216, 2024).", "The measured binding energy of the core level of its Te atoms is about 572.8 eV, for the 3d5/2 line, counted from the Fermi level, by x-ray photoemission, on a single crystal (Pandeya et al., arXiv:2401.16724, 2024).", "Measured: Sommerfeld coefficient 3.15 mJ/(K² mol of atoms) (below 10 K, from the heat capacity, on a polycrystal).", "Measured: band gap 0 eV (NiAs type, a metal, no gap).", "Measured: cohesive energy 626 kJ/mol (heats of formation).", "Measured: cohesive energy 626 kJ/mol, or 3.24 eV per atom (heats of formation).", "Measured: density 9.18 g/cm³ (kotulskite, nickeline type).", "Measured: formation enthalpy -39 kJ/mol (298 K).", "Measured: formation enthalpy -37.7 kJ/mol (kotulskite, 298.15 K).", "Measured: formation enthalpy -0.195 eV/atom (kotulskite, 298.15 K).", "Measured: volume 21.17 Å³/atom (diffraction)."], "notes_on_the_results": {"notes": ["Through its 6 Te, Pd shares faces with 2 Pd, edges with 6 Pd, and corners with 12 Pd (Pd–Te–Pd 129°).", "Learned potentials relaxed some other structures of this formula and put them higher, and DFT didn't calculate them, so one may still be lower. The nearest are in space groups P4_2/m and R-3m, and are estimated to lie about 30 and 45 meV per atom higher.", "The relaxed crystal is itself among the listed phases, one from the Materials Project, and the Materials Project or the COD lists a sample in its space group.", "No lower state came from starting with parallel spins."]}, "run_times": {"relaxation_and_ground_state": ["r²SCAN single point, 4 runs (4 atoms): from 3 s (486 k-points, light settings) to 6 s (486 k-points, spin-polarised, light settings) on 4 vCPUs, summing to 18 s.", "r²SCAN relaxation, 2 runs (4 atoms, 4 steps): 4 s (567 k-points) and 21 s (3,072 k-points) on 4 vCPUs.", "r²SCAN single point with band energies (4 atoms, 700 k-points, bands at 218 k-points): 25 s on 4 vCPUs (Intel Xeon Platinum 8259CL).", "r²SCAN single point with density of states (4 atoms, 1,960 k-points): 7 s on 4 vCPUs (AMD EPYC 9R45).", "r²SCAN+SOC single point with density of states (4 atoms, 1,960 k-points): 9 s on 16 vCPUs (AMD EPYC).", "Together these used 7.4 vCPU-minutes."]}}